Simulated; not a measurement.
{"formula": "K2CdO2", "space_group": "Pbcn", "property": "point defect", "of": {"defect": "interstitial H"}, "method": {"name": "r²SCAN supercell at one k-point, searched from several starting structures in PBEsol, corrected for its size, and set against HSE06's band edges", "program": "VASP 6.6.1, with our DFT code for the band edges and the permittivity, and pydefect 0.10.1 for the correction", "known_error": "Hydrogen's levels were 0.07 eV from measured ones on average in eight semiconductors; formation energies were 0.5 eV off for Schottky and Frenkel pairs, nearly all in halides, and a like calculation of neutral oxygen vacancies was 0.8 eV off."}, "notes": ["Charges from +1 to −1 were calculated, in a supercell of 80 atoms whose images lie 12.3 Å apart. There, at one mean-value k-point, away from Γ, VASP relaxed ten defect structures with PBEsol, and then, with r²SCAN, the best at each charge that the defect held. A relaxation stops, often at its first step in the second functional, once it is predicted to gain under 4 meV more in the first or 8 meV in the second, and that gain is counted. One that runs out of steps may have up to 50 meV left. The size correction (after Kumagai and Oba) uses a static permittivity of 8.4 to 11.5 by axis.", "Only its likeliest places were calculated, so a lower one may have been missed. Only the nearest neighbours are listed, so longer bonds may be left out. HSE06 often makes so wide a gap too narrow, by a few tenths of an eV or, in the widest, by over 2 eV, so levels may lie further from one edge or both than is given, and one just inside the true gap may be missed. The edges' error also passes into the formation energies of charged states, and of those with a shallow or localised carrier.", "The remaining notes are on the crystal's structure and ground state.", "The gap of an oxide of Zn, Cd, In or tetravalent Sn in r²SCAN is often half the real one."], "caution": "Some of these results are doubtful; see the notes after them.", "values": {"host_band_gap_eV": 2.73, "stable_charges": [1, 0], "further_charges_may_be_stable": true, "transition_levels": [{"charges": "+1/0", "above_valence_band_eV": null, "below_conduction_band_eV": null}], "formation_energy_with_fermi_level_at_valence_band_top_eV": {"+1": -0.97, "0": null, "-1": 4.63}, "formation_energy_with_fermi_level_in_mid_gap_eV": 0.39, "growth_for_these_energies": {"favours_the_defect": "most", "chemical_potentials_from_elements_at_0_K_eV": {"H": -1.09}, "in_equilibrium_with": ["solid KCd₁₃ from the Materials Project", "solid CdO from the Materials Project", "solid KOH from the Materials Project"]}}, "structure": {"cell": {"a": 9.974, "b": 6.173, "c": 6.196}, "sites": [["K", "8d", 0.1554, 0.102, 0.1087], ["Cd", "4c", 0, 0.5388, 0.25], ["O", "8d", 0.0992, 0.3003, 0.4794]], "relaxed_in": "r²SCAN", "starting_structure": "a measured one from the Crystallography Open Database"}, "ground_state": {"method": "r²SCAN", "program": "our DFT code", "energy_above_hull_meV_per_atom": 0, "magnetic_order": "none"}, "notes_on_the_results": {"notes": ["Aligned by the mean electrostatic potential, HSE06's valence-band top lies 0.67 eV below r²SCAN's, and its conduction-band bottom 0.25 eV above r²SCAN's, whose gap is 1.81 eV with the supercell's settings. Unless it is said below, a deep level stays put while those edges move, so its depth changes by that edge's shift.", "The level (+1/0) isn't settled: at a charge of 0, the search for a trapped electron found only one that has at most a quarter of its orbital on any one atom, and whose depth this method can't give. Such a carrier can still be a small polaron that one atom shares with its neighbours. By r²SCAN or r²SCAN+rVV10, with the self-interaction taken out, most that we examined had over two thirds of their orbital on seven atoms. It isn't known whether the defect can turn negative.", "At a charge of +1, it has 1 O at 0.97 Å.", "At a charge of −1 it or the atoms near it can rearrange, but the best such structure that was found misses being stable by 0.20 eV where it comes nearest: it has 1 Cd at 1.80 Å and 3 K at 2.41 to 2.61 Å, and one O atom has moved 0.8 Å away from it.", "From H₂ gas at 1000 K and 1 bar, whatever else that would form, H⁺ costs −1.36 eV with the Fermi level at the valence-band top.", "These further numbers aren't settled. A state at a charge of 0 isn't counted, since a carrier might trap itself more deeply. If it is counted, then by r²SCAN's own states, at +1, 0 and −1, (+1/0) lies 0.20 eV inside the conduction band. A carrier in a wide orbital is counted from its band edge there, and moves with it from r²SCAN to HSE06. The energy of an electron in a wide orbital depends on the cell. At its one k-point, the perfect crystal's lowest empty level lies 0.42 eV above the conduction-band bottom. At a charge of 0 the search for a trapped electron found one that is bound by 0.62 eV, but only 22% of it lies on its leading atom. The distortion that traps the electron costs 1.13 eV, so that its light would peak at 0.98 eV.", "These numbers aren't settled, and are only for information. With the Fermi level at the valence-band top, the formation energy came out at 1.70 eV or less at a charge of 0. A bound isn't a run's energy, but that of the next charge with a weakly bound carrier added.", "H₂ and O₂ are taken as no richer than at 1000 K and 1 bar, and all else is at 0 K. Steam and hydrogen's other gaseous compounds are counted only as solids at 0 K, so in a crystal that hydrogen reduces easily the true formation energy is higher. With the Fermi level less than 0.97 eV above the valence-band top its energy is below zero, so it would form until it had pushed the Fermi level back.", "The remaining notes are on the crystal's structure and ground state.", "Learned potentials relaxed some other structures of this formula and put them higher, and DFT didn't calculate them, so one may still be lower."]}, "run_times": {"this_property": ["Our DFT code, r²SCAN single point (20 atoms, 24 k-points): 21 s on 4 vCPUs (Intel Xeon).", "Our DFT code, HSE06 single point (20 atoms, 24 k-points): 69 s on 16 vCPUs (AMD EPYC).", "Our DFT code, r²SCAN single point with band energies (20 atoms, 75 k-points, bands at 4 k-points): 37 s on 4 vCPUs (Intel Xeon).", "Our DFT code, r²SCAN DFPT Γ-point phonons, permittivity and Born charges with their ground state (20 atoms, 36 k-points, further k-points of its own for the field's response): 97 s on 16 vCPUs (AMD EPYC).", "pydefect, finite-size charge corrections, 14 runs: 2 to 5 s each on 4 vCPUs, summing to 34 s.", "Its runs, timed or not, include those on the perfect crystal, and any on an element, but not those behind its hull of competing phases."]}}